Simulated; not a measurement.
{"material": "amorphous Ga₂O₃", "defect": "La in place of Ga", "method": "These results are calculated by density functional theory, in the hybrid HSE06 unless a key names another functional. The film is modelled by 6 periodic cells, with no surface, which were chosen from 8 for a low energy and a wide gap. First the learned potential PET-MAD-S 1.6 quenched them from the melt at about 50 K/ps, with springs to keep hot anions from pairing. r²SCAN then aged each by keeping whichever of over 100 local disturbances lowered it, and r²SCAN+rVV10 relaxed it to zero stress. Plain r²SCAN then relaxed its atoms once more. Each site is a random Ga atom of a cell. The film only relaxes about the defect, and isn't melted or annealed with it, so an impurity that was there during growth may be bonded otherwise. Our plane-wave PAW DFT code relaxed each charge at fixed volume and spin, first in r²SCAN (500 eV) from distorted starts and from the neighbouring charges' structures, and then in HSE06 (450 eV) from the best of those, at the k-point (¼, ¼, ¼), with Γ too for the band edges. Spin–orbit coupling and zero-point motion are left out. Charged cells have Kumagai and Oba's correction, and vertical levels that of Gake et al., both in our own code, with the film's dielectric constants from perturbation theory in r²SCAN, at Γ in one to three of its cells.", "known_error": "In our tests, mostly on vacancies, H and main-group guests in oxides and nitrides, a site's thermodynamic level in HSE06 moved by 0.05 eV in VASP at the same structures (root mean square), by 0.2 in a cell four times as large, and by 0.2 with 60% more starts, which moved a mean of six sites by 0.1. Most hardly moved, and a few by 1 eV or more. Those starts moved HSE06's vertical levels by 0.4 eV, and formation energies in both HSE06 and r²SCAN by 0.2, apart from two sites in Si₃N₄. Where we compared them, HSE06's gaps of such cells lay from about 1.5 eV under measured ones (SiO₂ and AlN) to about 1 over (Nb₂O₅), so whether a level near an edge is in a real film's gap isn't settled.", "check_against_measurements": "In HSE06, eleven vertical levels in amorphous oxides were 0.9 eV from measured absorption, photoemission and detrapping energies (root mean square), which misses our bar of 0.6, though an absorption also has the attraction that these leave out. The error in a change was 1.2 eV, against 2.1 for predicting none. HSE06's thermodynamic levels in two silicate glasses failed against redox potentials in melts: under 80% of pairs were in order, and changes were worse than predicting none. A melt compensates each charge and these cells don't, and the errors follow the defect's charge, by about 1 eV for each unit.", "definitions": "A level is the Fermi level at which two relaxed charges are equal in energy, whatever barrier lies between them. A vertical level keeps the atoms of its first charge, and has no attraction between electron and hole. Each method's edges are its own highest filled and lowest empty levels of the same cell with nothing added. They can be tail states, and they and the film's own traps can lie on the miscoordinated atoms that a fast quench leaves. U is the level at which a charge gains an electron less that at which it loses one. It is given only at sites where every carrier is on or beside the defect, and the spin on the La changes in both steps with no bond between anions made or broken, so its mean needn't be the difference of the mean levels. A carrier counts as spread if under about half of it lies in a sphere of 15 atoms' volume. So small a cell can't hold a shallow, hydrogen-like state. A state with no unpaired electron is spin-restricted. Each method has its own state of each charge, which is the lowest that it found, except that one with a spread carrier has to be 0.7 eV lower to count, and one with a carrier trapped elsewhere 0.5 eV. Charges that weren't tried can be lower, as the film itself can trap further carriers. A bond is any contact within 0.45 Å of the covalent radii's sum that no third atom bridges at over 80°. Formation energies have the Fermi level at the method's own valence edge, and exchange atoms with double hcp La and α-Ga. They leave out what the glass itself gained, where undoing the defect shows a gain. If the La held all the change, its formal valence would be the charge plus 3. An atom's spin or share is that in its Voronoi cell.", "charges_tried": ["+1", "0", "−1"], "site": "5 of 6", "place_angstrom": [0.32, 1.85, 3.88], "bonds_of_the_Ga_that_was_there_in_r2scan": "O at 1.83, O at 1.85, O at 1.88, O at 1.89 Å", "the_host_cells_atoms_by_number_of_bonds_in_r2scan": {"Ga": {"4": 17, "5": 22, "6": 3}, "O": {"2": 1, "3": 54, "4": 8}}, "structure_before_relaxing_made_from_the_r2scan_host": {"lattice_angstrom": [[10.882, 0.037, -0.084], [0.038, 10.499, -0.013], [-0.081, -0.012, 10.532]], "positions_angstrom": {"Ga1": [6.39, 2.27, 8.42], "Ga2": [7.03, 3.82, 4.78], "Ga3": [2.25, 4.35, 4.91], "Ga4": [0.13, 8.71, 8.74], "Ga5": [3.5, 2.39, 10.21], "Ga6": [4.71, 9.32, 2.86], "Ga7": [4.74, 5.57, 3.38], "Ga8": [6.81, 8.85, 5.44], "Ga9": [7.49, 9.39, 2.06], "Ga10": [9.65, 9.71, 4.56], "Ga11": [5.75, 0.45, 0.28], "Ga12": [3.3, 2.16, 6.96], "Ga13": [8.71, 1.4, 6.09], "Ga14": [9.72, 4.22, 1.78], "Ga15": [6.18, 3.78, 1.15], "Ga16": [8.01, 6.52, 3.33], "Ga17": [10.08, 4.19, 5.67], "Ga18": [5.25, 7.58, 8.38], "Ga19": [0.63, 6.13, 3.08], "Ga20": [3.73, 9.44, 6.24], "Ga21": [4.33, 2.37, 3.46], "Ga22": [3.18, 7.29, 1.44], "Ga23": [5.77, 1.2, 5.47], "Ga24": [9.52, 2.74, 8.77], "Ga25": [3.07, 5.84, 9.56], "Ga26": [6.02, 7.25, 0.77], "Ga27": [4.87, 4.76, 6.8], "Ga28": [2.9, 10.19, 8.76], "Ga29": [0.58, 1.2, -0.06], "Ga30": [8.49, 0.08, 9.2], "Ga31": [8.65, 1.69, 1.49], "Ga32": [2.4, 0.4, 1.94], "Ga33": [8.45, 7.88, 9.49], "Ga34": [7.88, 5.08, 9.71], "Ga35": [0.38, 5.89, -0.16], "Ga36": [10.35, 8.97, 1.28], "Ga37": [7.83, 6.4, 6.58], "Ga38": [0.29, 7.05, 6.09], "Ga39": [1.63, 9.01, 3.83], "Ga40": [1.24, 3.59, 8.26], "Ga41": [2.48, 4.13, 1.76], "O42": [3.3, 8.77, 4.62], "O43": [4.2, 0.75, 2.54], "O44": [6.68, 0.57, 9.2], "O45": [1.09, 10.23, 9.18], "O46": [3.31, 4.25, 0.1], "O47": [1.93, 6.86, 0.17], "O48": [5.47, 10.03, 6.07], "O49": [6.59, 7.87, 9.62], "O50": [7.78, 3.4, 8.97], "O51": [6.71, 4.86, 6.34], "O52": [6.95, 1.89, 6.66], "O53": [4.81, 3.92, 2.36], "O54": [4.06, 1.87, 5.28], "O55": [8.02, 7.46, 4.92], "O56": [10.19, 2.4, 2.28], "O57": [9.59, 5.05, 0.06], "O58": [0.23, 2.86, 9.76], "O59": [0.67, 10.34, 1.18], "O60": [6.36, 7.61, 6.83], "O61": [7.96, 3.42, 1.56], "O62": [9.43, 1.32, -0.16], "O63": [10.18, 0.94, 4.99], "O64": [4.86, 3.08, 7.71], "O65": [0.5, 3.53, 4.64], "O66": [2.97, 9.03, 2.12], "O67": [3.84, 8.72, 7.99], "O68": [7.64, 7.46, 1.82], "O69": [0.21, 8.63, 5.06], "O70": [11.5, 7.93, 2.47], "O71": [10.33, 7.66, 10.18], "O72": [4.34, 5.92, 8.11], "O73": [3.88, 0.43, 10.1], "O74": [8.68, 3.15, 5.12], "O75": [9.2, 9.07, 8.25], "O76": [1.01, 7.71, 7.57], "O77": [4.12, 4.98, 5.07], "O78": [0.69, 4.83, 1.65], "O79": [2.37, 3.75, 6.66], "O80": [9.24, 1.18, 7.84], "O81": [6.21, 2.33, 4.04], "O82": [9.22, -0.9, 2.78], "O83": [6.7, 5.23, 3.6], "O84": [2.81, 5.82, 2.65], "O85": [6.5, 5.37, 0.25], "O86": [10.45, 3.56, 7.34], "O87": [1.27, 6.02, 4.84], "O88": [5.7, 9.27, 1.15], "O89": [4.94, 7.18, 2.47], "O90": [2.6, 3.2, 3.38], "O91": [2.5, 2.25, 8.68], "O92": [1.51, 0.41, 3.61], "O93": [8.66, 9.34, 0.27], "O94": [6.35, 9.35, 3.68], "O95": [9.68, 5.94, 6.08], "O96": [2.8, 0.35, 7.02], "O97": [7.14, 0.73, 1.64], "O98": [4.34, 7.11, -0.1], "O99": [8.36, 6.29, 8.43], "O100": [9.62, 5.59, 3.08], "O101": [5.41, 2.44, 10.53], "O102": [2.17, 1.97, 0.94], "O103": [1.34, 5.28, 8.9], "O104": [8.18, 10.11, 5.59], "La105": [0.32, 1.85, 3.88]}}, "gap_in_hse06_ev": 3.75, "gap_in_r2scan_ev": 2.52, "levels": [{"charges": "+1/0", "above_valence_edge_in_hse06_ev": 1.08, "below_conduction_edge_in_hse06_ev": 2.68, "above_valence_edge_in_r2scan_ev": 0.42, "notes_on_hse06": ["Here a carrier lies mainly on the film's atoms beyond the defect's first neighbours at charge +1, in a trap that the film has anyway or that the defect made."]}, {"charges": "0/−1", "above_valence_edge_in_hse06_ev": null, "below_conduction_edge_in_hse06_ev": null, "notes_on_hse06": ["Here there is no value, as a carrier is spread over the cell at charge −1."]}], "states_in_hse06": [{"charge": "+1", "unpaired_electrons": 1, "carriers": "some trapped elsewhere in the film", "lowest_of_the_charges_tried_at_fermi_levels": "below 1.08 eV", "formation_energy_in_r2scan_ev": -3.82, "correction_included_in_hse06_ev": 0.4, "bonds_of_the_added_La": "O at 2.18, O at 2.25, O at 2.38, O at 2.47, O at 2.74, O at 2.76, O at 2.95 Å", "atoms_with_most_spin": [{"atom": "O59", "spin": 0.5, "from_the_added_atom_angstrom": 4.5, "bonds": "Ga at 1.94, Ga at 1.98, Ga at 2.10 Å"}, {"atom": "O45", "spin": 0.44, "from_the_added_atom_angstrom": 4.9, "bonds": "Ga at 1.84, Ga at 1.84 Å"}], "other_minima": [{"uncorrected_energy_over_this_in_hse06_ev": 0.28, "unpaired_electrons": 1}, {"uncorrected_energy_over_this_in_hse06_ev": 0.83, "unpaired_electrons": 1, "carriers": "on or beside the defect"}], "unpaired_electrons_tried_in_either_method": [1], "starts": {"HSE06": 4, "r²SCAN": 10}, "largest_force_ev_per_angstrom": 0.023, "relaxed_positions_of_atoms_that_moved_over_0.15_angstrom": {"Ga3": [2.3, 4.64, 4.95], "Ga12": [3.47, 2.21, 7.05], "Ga27": [5.0, 4.86, 6.81], "Ga29": [0.31, 1.7, 0.6], "Ga32": [2.57, 0.28, 1.68], "Ga39": [1.66, 8.85, 3.69], "O45": [1.07, 10.06, 9.27], "O56": [10.23, 2.42, 2.01], "O59": [0.76, 10.32, 0.8], "O65": [0.53, 3.95, 4.56], "O73": [3.67, 0.39, 10.34], "O79": [2.3, 3.59, 6.55], "O86": [10.51, 3.39, 7.26], "O87": [1.39, 6.33, 4.79], "O90": [2.69, 3.27, 3.53], "O92": [1.44, 0.14, 3.22], "O102": [2.16, 2.1, 1.12], "La105": [1.3, 1.71, 4.83]}}, {"charge": "0", "unpaired_electrons": 0, "lowest_of_the_charges_tried_at_fermi_levels": "above 1.08 eV", "formation_energy_in_r2scan_ev": -3.4, "bonds_of_the_added_La": "O at 2.20, O at 2.23, O at 2.26, O at 2.40, O at 2.47, O at 3.16 Å", "other_minima": [{"uncorrected_energy_over_this_in_hse06_ev": 0.08, "unpaired_electrons": 0}], "unpaired_electrons_tried_in_either_method": [0], "starts": {"HSE06": 2, "r²SCAN": 8}, "largest_force_ev_per_angstrom": 0.012, "relaxed_positions_of_atoms_that_moved_over_0.15_angstrom": {"Ga3": [2.33, 4.66, 4.97], "Ga14": [9.61, 4.32, 1.71], "Ga15": [6.05, 3.83, 1.04], "Ga17": [10.06, 4.35, 5.73], "Ga19": [0.48, 6.01, 3.3], "Ga27": [5.02, 4.81, 6.81], "Ga31": [8.5, 1.82, 1.38], "Ga32": [2.42, 0.21, 1.92], "Ga38": [0.37, 7.15, 6.23], "Ga39": [1.7, 8.72, 3.93], "O42": [3.46, 8.68, 4.62], "O56": [10.02, 2.55, 2.11], "O61": [7.82, 3.53, 1.43], "O63": [10.22, 0.86, 5.18], "O65": [0.46, 4.3, 4.48], "O70": [11.49, 7.81, 2.55], "O76": [1.06, 7.76, 7.75], "O79": [2.2, 3.63, 6.51], "O87": [1.52, 6.43, 4.93], "O92": [1.67, 0.05, 3.64], "O95": [9.74, 6.08, 6.18], "O100": [9.48, 5.65, 3.02], "La105": [0.57, 1.98, 3.85]}}, {"charge": "−1", "unpaired_electrons": 1, "carriers": "some spread over the cell", "bonds_of_the_added_La": "O at 2.20, O at 2.23, O at 2.26, O at 2.40, O at 2.47, O at 3.14 Å", "atoms_with_most_spin": [{"atom": "Ga27", "spin": 0.03, "from_the_added_atom_angstrom": 6.1, "bonds": "O at 1.83, O at 1.87, O at 1.89, O at 1.89 Å"}], "other_minima": [{"uncorrected_energy_over_this_in_hse06_ev": 0.09, "unpaired_electrons": 1}], "unpaired_electrons_tried_in_either_method": [1], "starts": {"HSE06": 3, "r²SCAN": 9}, "largest_force_ev_per_angstrom": 0.009, "relaxed_positions_of_atoms_that_moved_over_0.15_angstrom": {"Ga3": [2.34, 4.66, 4.97], "Ga14": [9.61, 4.32, 1.7], "Ga15": [6.05, 3.83, 1.03], "Ga17": [10.06, 4.35, 5.72], "Ga19": [0.49, 6.01, 3.29], "Ga27": [5.04, 4.81, 6.8], "Ga31": [8.51, 1.81, 1.38], "Ga32": [2.42, 0.21, 1.91], "Ga38": [0.39, 7.15, 6.23], "Ga39": [1.71, 8.73, 3.92], "O42": [3.47, 8.69, 4.61], "O56": [10.03, 2.54, 2.11], "O61": [7.82, 3.53, 1.44], "O63": [10.23, 0.85, 5.2], "O65": [0.46, 4.3, 4.47], "O74": [8.82, 3.16, 5.05], "O76": [1.08, 7.77, 7.74], "O79": [2.18, 3.6, 6.49], "O87": [1.54, 6.43, 4.92], "O92": [1.68, 0.06, 3.63], "O95": [9.76, 6.09, 6.18], "O100": [9.49, 5.65, 3.01], "La105": [0.57, 1.98, 3.86]}}]}